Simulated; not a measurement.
{"formula": "C5H11NO2S", "space_group": "P2_1", "property": "electric field gradients and quadrupole couplings", "method": {"name": "r²SCAN+rVV10", "program": "dft", "known_error": "In our tests on 74 crystals, 83 quadrupole couplings of various elements lay typically 10% from the measured ones, and within 25% four times in five, though small ones can be far off."}, "notes": ["The gradients are for atoms at rest. Vzz is the tensor's principal value of largest size. A coupling is the size of eQVzz/h, for the isotope's tabulated quadrupole moment Q (Stone, IAEA, INDC(NDS)-0833, 2021). A site's number counts its element's sites in the structure's order.", "Our tests had no ²H, and no ¹⁴N in a molecule. Where water or a CH₃, NH₃ or NH₄ group turns, a measured coupling is an average, and can be far smaller.", "The remaining notes are on the crystal's structure and ground state.", "In a crystal of molecules, the gap in r²SCAN+rVV10 was typically 35 to 45% narrower than by G₀W₀ in our tests."], "caution": "Some of these results are doubtful; see the notes after them.", "structure": {"cell": {"a": 9.468, "b": 5.145, "c": 14.482, "beta": 101.3}, "sites": [["C", "2a", 0.0086, 0.0106, 0.4145], ["C", "2a", 0.1805, 0.9126, 0.1623], ["C", "2a", 0.1839, 0.8997, 0.8899], ["C", "2a", 0.2263, 0.8463, 0.2668], ["C", "2a", 0.2464, 0.0803, 0.3321], ["C", "2a", 0.3062, 0.0227, 0.1227], ["C", "2a", 0.3272, 0.7847, 0.8767], ["C", "2a", 0.3318, 0.7422, 0.7728], ["C", "2a", 0.3443, 1, 0.7237], ["C", "2a", 0.3886, 0.2825, 0.5716], ["H", "2a", 0.0174, 0.3261, 0.6222], ["H", "2a", 0.0244, 0.6298, 0.1253], ["H", "2a", 0.0893, 0.5956, 0.5695], ["H", "2a", 0.0855, 0.9778, 0.4801], ["H", "2a", 0.0918, 0.0518, 0.1518], ["H", "2a", 0.1122, 0.6983, 0.0391], ["H", "2a", 0.1446, 0.718, 0.2861], ["H", "2a", 0.1958, 0.5157, 0.1283], ["H", "2a", 0.2361, 0.6345, 0.7383], ["H", "2a", 0.2454, 0.113, 0.7178], ["H", "2a", 0.2763, 0.3965, 0.9027], ["H", "2a", 0.2985, 0.0191, 0.4028], ["H", "2a", 0.3147, 0.2282, 0.309], ["H", "2a", 0.2819, 0.3705, 0.5581], ["H", "2a", 0.3265, 0.7326, 0.2774], ["H", "2a", 0.3502, 0.5686, 0.9985], ["H", "2a", 0.4148, 0.9161, 0.9066], ["H", "2a", 0.4267, 0.6239, 0.7698], ["H", "2a", 0.4313, 0.2887, 0.5069], ["H", "2a", 0.4335, 0.1123, 0.7644], ["H", "2a", 0.457, 0.4662, 0.9241], ["H", "2a", 0.4603, 0.3927, 0.6257], ["O", "2a", 0.0993, 0.7553, 0.9227], ["O", "2a", 0.1588, 0.1323, 0.8643], ["O", "2a", 0.3281, 0.2624, 0.1286], ["O", "2a", 0.3835, 0.8591, 0.0898], ["N", "2a", 0.1257, 0.6716, 0.1114], ["N", "2a", 0.3536, 0.5356, 0.9289], ["S", "2a", 0.0803, 0.2439, 0.3427], ["S", "2a", 0.3817, 0.9477, 0.6069]], "relaxed_in": "r²SCAN+rVV10", "starting_structure": "a measured one from the Crystallography Open Database"}, "values": {"sites": {"C1": {"Vzz_1e21_V_per_m2": 2.38, "asymmetry": 0.06}, "C2": {"Vzz_1e21_V_per_m2": 3.4, "asymmetry": 0.36}, "C3": {"Vzz_1e21_V_per_m2": 3.81, "asymmetry": 0.19}, "C4": {"Vzz_1e21_V_per_m2": -0.81, "asymmetry": 0.88}, "C5": {"Vzz_1e21_V_per_m2": 2.36, "asymmetry": 0.35}, "C6": {"Vzz_1e21_V_per_m2": 3.83, "asymmetry": 0.28}, "C7": {"Vzz_1e21_V_per_m2": 3.33, "asymmetry": 0.19}, "C8": {"Vzz_1e21_V_per_m2": -0.98, "asymmetry": 0.92}, "C9": {"Vzz_1e21_V_per_m2": 2.34, "asymmetry": 0.49}, "C10": {"Vzz_1e21_V_per_m2": 2.43, "asymmetry": 0.06}, "H1": {"Vzz_1e21_V_per_m2": 2.77, "asymmetry": 0.03, "isotope": "2H", "quadrupole_coupling_size_MHz": 0.192, "highest_NQR_line_MHz": 0.145}, "H2": {"Vzz_1e21_V_per_m2": 2.44, "asymmetry": 0.04, "isotope": "2H", "quadrupole_coupling_size_MHz": 0.169, "highest_NQR_line_MHz": 0.128}, "H3": {"Vzz_1e21_V_per_m2": 2.79, "asymmetry": 0.03, "isotope": "2H", "quadrupole_coupling_size_MHz": 0.193, "highest_NQR_line_MHz": 0.146}, "H4": {"Vzz_1e21_V_per_m2": 2.74, "asymmetry": 0.03, "isotope": "2H", "quadrupole_coupling_size_MHz": 0.189, "highest_NQR_line_MHz": 0.144}, "H5": {"Vzz_1e21_V_per_m2": 2.51, "asymmetry": 0.07, "isotope": "2H", "quadrupole_coupling_size_MHz": 0.173, "highest_NQR_line_MHz": 0.133}, "H6": {"Vzz_1e21_V_per_m2": 2.46, "asymmetry": 0.05, "isotope": "2H", "quadrupole_coupling_size_MHz": 0.17, "highest_NQR_line_MHz": 0.129}, "H7": {"Vzz_1e21_V_per_m2": 2.66, "asymmetry": 0.04, "isotope": "2H", "quadrupole_coupling_size_MHz": 0.184, "highest_NQR_line_MHz": 0.14}, "H8": {"Vzz_1e21_V_per_m2": 2.48, "asymmetry": 0.05, "isotope": "2H", "quadrupole_coupling_size_MHz": 0.172, "highest_NQR_line_MHz": 0.131}, "H9": {"Vzz_1e21_V_per_m2": 2.69, "asymmetry": 0.03, "isotope": "2H", "quadrupole_coupling_size_MHz": 0.186, "highest_NQR_line_MHz": 0.141}, "H10": {"Vzz_1e21_V_per_m2": 2.74, "asymmetry": 0.01, "isotope": "2H", "quadrupole_coupling_size_MHz": 0.189, "highest_NQR_line_MHz": 0.143}, "H11": {"Vzz_1e21_V_per_m2": 2.44, "asymmetry": 0.07, "isotope": "2H", "quadrupole_coupling_size_MHz": 0.169, "highest_NQR_line_MHz": 0.129}, "H12": {"Vzz_1e21_V_per_m2": 2.76, "asymmetry": 0.03, "isotope": "2H", "quadrupole_coupling_size_MHz": 0.19, "highest_NQR_line_MHz": 0.144}, "H13": {"Vzz_1e21_V_per_m2": 2.69, "asymmetry": 0.05, "isotope": "2H", "quadrupole_coupling_size_MHz": 0.186, "highest_NQR_line_MHz": 0.142}, "H14": {"Vzz_1e21_V_per_m2": 2.82, "asymmetry": 0.03, "isotope": "2H", "quadrupole_coupling_size_MHz": 0.195, "highest_NQR_line_MHz": 0.148}, "H15": {"Vzz_1e21_V_per_m2": 2.65, "asymmetry": 0.03, "isotope": "2H", "quadrupole_coupling_size_MHz": 0.183, "highest_NQR_line_MHz": 0.139}, "H16": {"Vzz_1e21_V_per_m2": 2.92, "asymmetry": 0.02, "isotope": "2H", "quadrupole_coupling_size_MHz": 0.202, "highest_NQR_line_MHz": 0.152}, "H17": {"Vzz_1e21_V_per_m2": 2.68, "asymmetry": 0.09, "isotope": "2H", "quadrupole_coupling_size_MHz": 0.185, "highest_NQR_line_MHz": 0.143}, "H18": {"Vzz_1e21_V_per_m2": 2.72, "asymmetry": 0.05, "isotope": "2H", "quadrupole_coupling_size_MHz": 0.188, "highest_NQR_line_MHz": 0.143}, "H19": {"Vzz_1e21_V_per_m2": 2.75, "asymmetry": 0.04, "isotope": "2H", "quadrupole_coupling_size_MHz": 0.19, "highest_NQR_line_MHz": 0.144}, "H20": {"Vzz_1e21_V_per_m2": 2.65, "asymmetry": 0.04, "isotope": "2H", "quadrupole_coupling_size_MHz": 0.183, "highest_NQR_line_MHz": 0.139}, "H21": {"Vzz_1e21_V_per_m2": 1.92, "asymmetry": 0.05, "isotope": "2H", "quadrupole_coupling_size_MHz": 0.133, "highest_NQR_line_MHz": 0.101}, "H22": {"Vzz_1e21_V_per_m2": 2.81, "asymmetry": 0.03, "isotope": "2H", "quadrupole_coupling_size_MHz": 0.194, "highest_NQR_line_MHz": 0.147}, "O1": {"Vzz_1e21_V_per_m2": -13.7, "asymmetry": 0.4, "isotope": "17O", "quadrupole_coupling_size_MHz": 8.47, "highest_NQR_line_MHz": 2.47}, "O2": {"Vzz_1e21_V_per_m2": -12.1, "asymmetry": 0.59, "isotope": "17O", "quadrupole_coupling_size_MHz": 7.49, "highest_NQR_line_MHz": 2.12}, "O3": {"Vzz_1e21_V_per_m2": -13.3, "asymmetry": 0.39, "isotope": "17O", "quadrupole_coupling_size_MHz": 8.24, "highest_NQR_line_MHz": 2.41}, "O4": {"Vzz_1e21_V_per_m2": -12.0, "asymmetry": 0.66, "isotope": "17O", "quadrupole_coupling_size_MHz": 7.43, "highest_NQR_line_MHz": 2.08}, "N1": {"Vzz_1e21_V_per_m2": 2.71, "asymmetry": 0.22, "Vzz_axis": "towards a neighbouring C", "isotope": "14N", "quadrupole_coupling_size_MHz": 1.34, "highest_NQR_line_MHz": 1.08}, "N2": {"Vzz_1e21_V_per_m2": 2.66, "asymmetry": 0.52, "Vzz_axis": "towards a neighbouring C", "isotope": "14N", "quadrupole_coupling_size_MHz": 1.31, "highest_NQR_line_MHz": 1.16}, "S1": {"Vzz_1e21_V_per_m2": -26.7, "asymmetry": 0.62, "isotope": "33S", "quadrupole_coupling_size_MHz": 44.8, "highest_NQR_line_MHz": 23.8}, "S2": {"Vzz_1e21_V_per_m2": -26.2, "asymmetry": 0.61, "isotope": "33S", "quadrupole_coupling_size_MHz": 44.0, "highest_NQR_line_MHz": 23.3}}}, "ground_state": {"method": "r²SCAN+rVV10", "program": "dft", "energy_above_hull_meV_per_atom": 98, "magnetic_order": "none"}, "notes_on_the_results": {"notes": ["By Löwdin's projections, N1's p orbital along the axis of Vzz holds 1.26 electrons, and the two across it 1.42 each on average; N2's p orbital along the axis of Vzz holds 1.26 electrons, and the two across it 1.42 each on average. These counts move charge from anions to cations, so they compare only between sites with like neighbours, and to about 0.03 electron. In our tests an imbalance of under 0.2 electron followed the gradient poorly.", "Where the asymmetry is near 1, Vzz's sign and axis say little."]}, "run_times": {"this_property": ["r²SCAN+rVV10 single point with electric field gradients (80 atoms, 60 k-points): 85 s on 16 vCPUs (Intel Xeon).", "r²SCAN+rVV10 single point (80 atoms, 60 k-points): 66 s on 16 vCPUs (Intel Xeon).", "Together these used 40 vCPU-minutes."]}}